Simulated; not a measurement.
{"series": "on TiN(111), with a full layer of NH in the places of the next N: a precursor of Si binds at N–H and loses Cl as HCl", "what_changes": "the rest of the precursor", "about": "These values are gathered from the members' own records, and the series may have further members that aren't given here. A pair of members is compared in the methods that have both. The methods disagree on it if two put it in opposite orders, each by more than any stated margin, and it's otherwise too close to tell if one is within that margin. Signs are counted likewise. A percentage is null where the mean size is within the margin. Agreement between methods doesn't show that they're right.", "quantities": [{"quantity": "the barrier from the lowest earlier minimum on the surface to the saddle, in eV"}, {"quantity": "the largest rise on the whole way from the reactants to the products, any desorption included, in eV"}, {"quantity": "the saddle's energy from the gas, in eV"}, {"quantity": "the adsorption energy, in eV", "methods_and_checks": ["Plane-wave PAW DFT on slabs in the DFT code, with no zero-point terms. A learned potential proposed the structures, r²SCAN+rVV10 converged them, and any other method is a single point on those. This sort of step missed our check against measurements. Against 4 measured apparent activation energies, of silanes with silica's OH and of water with Al–CH₃, with zero-point terms added, r²SCAN+rVV10 was off by 0.27 eV on average (31% of their mean size), and too low in 2. On the same structures the error was 0.26 eV (30%) in HSE06-D3(BJ), 0.28 eV (33%) in rev-vdW-DF2, 0.48 eV (56%) in RPBE. Of 5 differences over 0.3 eV between those cases, r²SCAN+rVV10 had the right sign in 3, and was off by 0.45 eV (55%) on average. One reference was measured in supercritical CO₂, and one is our slope through two measured rates. No barrier of a metal precursor, or on a nitride, was checked. As a rough test of energies, one molecule's ligand exchanges in r²SCAN+rVV10 released this share of a whole cycle's measured heat, which includes the film's condensation: 72% for Al₂O₃. RPBE has no dispersion term, so can put a state that dispersion binds, as it does a large adsorbed molecule, far too high. The methods' agreement is therefore also counted without it."], "members": [{"member": "SiCl₄", "note": "Its own record lists a doubt.", "r²SCAN+rVV10": -0.4, "rev-vdW-DF2": -0.35, "RPBE": 0.23}, {"member": "SiH₂Cl₂", "r²SCAN+rVV10": -0.35, "rev-vdW-DF2": -0.31, "RPBE": 0.2}, {"member": "Si₂Cl₆", "note": "Its own record lists a doubt.", "r²SCAN+rVV10": -0.53, "rev-vdW-DF2": -0.46, "RPBE": 0.42}], "agreement": {"margin": 0.03, "all methods but RPBE": {"on_each_member's_sign": {"agree": 3, "disagree": 0}, "on_each_pair's_order": {"agree": 3, "disagree": 0}}, "all methods": {"on_each_member's_sign": {"agree": 0, "disagree": 3}, "on_each_pair's_order": {"agree": 0, "disagree": 2, "too_close_to_tell": 1}}, "rev-vdW-DF2 against r²SCAN+rVV10": {"on_each_member's_sign": {"agree": 3, "disagree": 0}, "on_each_pair's_order": {"agree": 3, "disagree": 0}, "mean_difference": 0.0533, "mean_absolute_difference_as_percent_of_the_mean_size": 12.5, "mean_absolute_difference_in_changes_between_members_as_percent_of_their_mean_size": 16.7}, "RPBE against r²SCAN+rVV10": {"on_each_member's_sign": {"agree": 0, "disagree": 3}, "on_each_pair's_order": {"agree": 0, "disagree": 2, "too_close_to_tell": 1}, "mean_difference": 0.71, "mean_absolute_difference_as_percent_of_the_mean_size": 166.4, "mean_absolute_difference_in_changes_between_members_as_percent_of_their_mean_size": 222.2}}}, {"quantity": "the reaction energy, in eV", "methods_and_checks": ["Plane-wave PAW DFT on slabs in the DFT code, with no zero-point terms. A learned potential proposed the structures, r²SCAN+rVV10 converged them, and any other method is a single point on those. This sort of step missed our check against measurements. Against 4 measured apparent activation energies, of silanes with silica's OH and of water with Al–CH₃, with zero-point terms added, r²SCAN+rVV10 was off by 0.27 eV on average (31% of their mean size), and too low in 2. On the same structures the error was 0.26 eV (30%) in HSE06-D3(BJ), 0.28 eV (33%) in rev-vdW-DF2, 0.48 eV (56%) in RPBE. Of 5 differences over 0.3 eV between those cases, r²SCAN+rVV10 had the right sign in 3, and was off by 0.45 eV (55%) on average. One reference was measured in supercritical CO₂, and one is our slope through two measured rates. No barrier of a metal precursor, or on a nitride, was checked. As a rough test of energies, one molecule's ligand exchanges in r²SCAN+rVV10 released this share of a whole cycle's measured heat, which includes the film's condensation: 72% for Al₂O₃. RPBE has no dispersion term, so can put a state that dispersion binds, as it does a large adsorbed molecule, far too high. The methods' agreement is therefore also counted without it."], "members": [{"member": "SiCl₄", "note": "Its own record lists a doubt.", "r²SCAN+rVV10": -0.65, "rev-vdW-DF2": -0.62, "RPBE": 0.28}, {"member": "SiH₂Cl₂", "r²SCAN+rVV10": -0.42, "rev-vdW-DF2": -0.4, "RPBE": 0.2}, {"member": "Si₂Cl₆", "note": "Its own record lists a doubt.", "r²SCAN+rVV10": -0.69, "rev-vdW-DF2": -0.64, "RPBE": 0.62}], "agreement": {"margin": 0.03, "all methods but RPBE": {"on_each_member's_sign": {"agree": 3, "disagree": 0}, "on_each_pair's_order": {"agree": 2, "disagree": 0, "too_close_to_tell": 1}}, "all methods": {"on_each_member's_sign": {"agree": 0, "disagree": 3}, "on_each_pair's_order": {"agree": 0, "disagree": 3}}, "rev-vdW-DF2 against r²SCAN+rVV10": {"on_each_member's_sign": {"agree": 3, "disagree": 0}, "on_each_pair's_order": {"agree": 2, "disagree": 0, "too_close_to_tell": 1}, "mean_difference": 0.0333, "mean_absolute_difference_as_percent_of_the_mean_size": 5.7, "mean_absolute_difference_in_changes_between_members_as_percent_of_their_mean_size": 11.1}, "RPBE against r²SCAN+rVV10": {"on_each_member's_sign": {"agree": 0, "disagree": 3}, "on_each_pair's_order": {"agree": 0, "disagree": 3}, "mean_difference": 0.953, "mean_absolute_difference_as_percent_of_the_mean_size": 162.5, "mean_absolute_difference_in_changes_between_members_as_percent_of_their_mean_size": 255.6}}}]}